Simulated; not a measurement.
{"formula": "Na4SrSb2", "space_group": "R-3m", "property": "spin–orbit splittings at the band edges", "method": {"name": "r²SCAN with spin–orbit coupling", "program": "dft", "known_error": "In our tests on 11 semiconductors with no atom heavier than tellurium, r²SCAN's split-off energies were typically 5% under the measured ones (in Carrier and Wei, arXiv:cond-mat/0403409), while its gaps are usually too narrow, and its spin splittings have had only one test against measurement (Sakano et al., arXiv:1205.3005)."}, "notes": ["The bands, and so the gap, were made self-consistent with spin–orbit coupling, with no atom moved.", "The crystal has an inversion, which with time reversal keeps every level twofold, so no band's spins are split.", "The remaining notes are on the crystal's structure and ground state.", "The gap in r²SCAN+rVV10 is typically 20 to 30% too narrow, by our tests.", "With spin–orbit coupling a gap in r²SCAN+rVV10 is usually too narrow, so it needn't be nearer the real one than the gap without."], "structure": {"cell": {"a": 5.233, "c": 26.063}, "sites": [["Na", "6c", 0, 0, 0.1372], ["Na", "6c", 0, 0, 0.4066], ["Sr", "3a", 0, 0, 0], ["Sb", "6c", 0, 0, 0.2587]], "relaxed_in": "r²SCAN+rVV10", "starting_structure": "a calculated one from the Alexandria database"}, "values": {"r²SCAN_gap_without_the_coupling_eV": 1.34, "r²SCAN_gap_with_the_coupling_eV": 1.22, "valence_top_at": "Γ", "conduction_bottom_at": "Γ", "valence_spin_splitting_meV": 0, "valence_spin_splitting_coefficient_α_eV_Å": 0, "conduction_spin_splitting_meV": 0, "conduction_spin_splitting_coefficient_α_eV_Å": 0}, "ground_state": {"method": "r²SCAN+rVV10", "program": "dft", "energy_above_hull_meV_per_atom": 29, "magnetic_order": "none"}, "notes_on_the_results": {"notes": ["Without the coupling, neither edge is a threefold level that lies clear of the other bands, so no split-off energy is given."]}, "run_times": {"this_property": ["r²SCAN single point, 2 runs (7 atoms): 5 s (49 k-points) and 6 s (196 k-points) on 4 vCPUs.", "r²SCAN single point with band energies, 4 runs (7 atoms, 49 k-points): from 8 s (bands at 3 k-points) to 10 s (bands at 15 k-points) on 4 vCPUs (Intel Xeon), summing to 37 s.", "r²SCAN+SOC single point with band energies (7 atoms, 49 k-points, with a search for the band edges over many further k-points): 7 s on 16 vCPUs (Intel Xeon).", "Together these used 5.1 vCPU-minutes."]}}